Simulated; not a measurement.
{"formula": "MgGeN2", "space_group": "I-42d", "property": "band gap", "method": {"name": "HSE06, without phonons or spin–orbit coupling, but for the values that name the coupling", "program": "dft", "known_error": "In our tests on 150 semiconductors to which it gave 1 to 4 eV, HSE06 missed the measured gap by 0.3 eV on average, and was up to about 1 eV too narrow in ionic ones."}, "structure": {"cell": {"a": 4.681, "c": 8.56}, "sites": [["Mg", "4a", 0, 0, 0], ["Ge", "4b", 0, 0, 0.5], ["N", "8d", 0.2889, 0.25, 0.125]], "relaxed_in": "r²SCAN", "starting_structure": "a calculated one from the Alexandria database"}, "values": {"band_gap_eV": 3.96, "gap_type": "direct", "valence_top_at": "Γ", "conduction_bottom_at": "Γ", "least_direct_gap_eV": 3.96, "band_gap_with_spin_orbit_eV": 3.96}, "measured": ["Measured on MgGeN2 (Pna21): band gap 4.28 eV (film, optical transmittance)."], "ground_state": {"method": "r²SCAN", "program": "dft", "energy_above_hull_meV_per_atom": 27, "band_gap_eV": 3.19, "magnetic_order": "none"}, "notes_on_the_results": {"notes": ["Spin–orbit coupling doesn't change the gap in r²SCAN on this structure, and so is taken not to change HSE06's.", "The remaining notes are on the crystal's structure and ground state.", "The crystal lies 27 meV per atom above another structure of this formula, one from the Materials Project in space group Pna2_1."]}, "run_times": {"this_property": ["HSE06 single point with band energies (8 atoms, 75 k-points, bands at 2 k-points): 8 s on 16 vCPUs (AMD EPYC).", "r²SCAN+SOC single point with band energies (8 atoms, 5×5×5 k-mesh, with a search for the band edges): 14 s on 16 vCPUs (AMD EPYC).", "Together these used 5.9 vCPU-minutes.", "Of these, the runs added for a study of the band edges with spin–orbit coupling used 3.7 vCPU-minutes."]}}